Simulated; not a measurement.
{"property": "migration barrier of a dopant or an impurity", "host": "MoS2", "host_structure": "bulk 2H", "guest": "H", "defect": "interstitial H", "charge": 1, "unpaired_electrons": 0, "choice_of_charge": "A rough first look in r²SCAN tried the charges +1 and −1. This one was taken as the lowest of those over part of the gap. It needn't be the stable one at a given Fermi level.", "definition": "The highest point of the lowest path that was found on which the guest can travel without end in at least one direction, counted from the defect's lowest form (a form is a relaxed local minimum), at a fixed charge and spin. As for diffusion in equilibrium, the path needn't pass through that form, though a guest that starts there has to get out of it first. The guest may take a host atom's site while that atom stays beside it (within 3.3 Å for the lowest form, unless the path has a lower one, and about 4.7 Å on the way, or 0.3 Å more in the larger cell). It leaves out the energy to form the defect, and any trapping at others.", "method": "Plane-wave PAW DFT in our DFT code, on the host's measured lattice (Physical Review B 65, 092105, 2002), with the supercell fixed and all atoms free, but for one far atom in each layer, whose two coordinates along the layer were fixed to keep the layers in register. Forms were relaxed from many starts and joined by climbing-image elastic bands, in r²SCAN at 420 eV, in 72 sites with one mean-value k-point. The search then went on from its low forms and hops in 192 sites with one mean-value k-point. In all it took 61 relaxations and 33 bands in r²SCAN. r²SCAN's barrier is from single points on the deciding structures, at 520 eV with 2×2×2 k-points. HSE06's adds to each of those the change from r²SCAN to HSE06 in the 72-site cell, where both relaxed the forms and the bands. HSE06 had no search of its own. The barrier has no spin polarisation. Single points at 420 eV, with the searches' k-points, then tested the lowest form and the highest saddle against r²SCAN's triplet and, if that lay under 2.5 eV above, against a start with opposite spins. Warnings about magnetism can come from those. A charged cell has a uniform background, and no correction, which would nearly cancel in a barrier. There is no zero-point, thermal, spin–orbit or added dispersion term.", "known_errors": "Against measured barriers of interstitials, r²SCAN missed 13 in covalent semiconductors, mostly silicon, by 0.11 eV on average (at worst 0.75 too low); 5 of H, Li and He in TiO₂, SnO₂ and In₂O₃ by 0.42 eV on average (at worst 1.15 too low); and 10 loosely measured ones, most in nitrides, by 0.43 eV on average (at worst 1.15 too low). HSE06 did about as well. None was of a halogen or in HfO₂, ZrO₂ or Al₂O₃, and a measured barrier can include trapping or be along a harder direction. The search can miss a lower form or path. A second one, with other random starts and twice the effort, moved 3 of 97 barriers by over 0.1 eV. VASP, on the same structures, came within 0.02 eV of 18 r²SCAN barriers of closed-shell defects in hosts with a gap, on average, and 0.11 at worst.", "migration_barrier_eV": {"r2SCAN": 0.19, "HSE06": 0.28}, "r2SCAN_barrier_is_for_travel": "within the (0 0 1) plane", "directions": {"about": "These are r²SCAN's as relaxed, and those by extent count from form A. Directions and planes are in the conventional cell, and stand for their equivalents, which together may span more dimensions than one path does. All but the lowest had a lighter search, and so are upper bounds.", "r2SCAN_barriers_by_extent_of_travel_eV": {"within the (0 0 1) plane": 0.18, "in all three dimensions": 0.89}}, "path": {"about": "Structures and energies here are r²SCAN's as relaxed, before the final single points, and energies count from form A. A letter stands for all of a form's copies by symmetry, and a hop may be taken either way. Up to five of the lowest forms are listed, with those on the path. Other atoms than those named may lie well off their sites.", "forms": {"A": {"r2SCAN_energy_eV": 0.0, "is": "H between the sites. Nearest to the guest are 1 S at 1.36 Å."}, "B": {"r2SCAN_energy_eV": 0.14, "is": "H between the sites. Nearest to the guest are 3 Mo at 1.84 to 1.85 Å."}, "C": {"r2SCAN_energy_eV": 0.48, "is": "H between the sites. Nearest to the guest are 1 S at 1.44 Å and 1 Mo at 1.97 Å."}}, "hops": [{"hop": 1, "between": ["A", "A"], "largest_moves": "H by 1.9 Å", "r2SCAN_energies_along_it_eV": [0.0, 0.05, 0.18, 0.05, 0.0], "is_the_highest": true}], "a_sequence_of_hops_that_repeats": [1], "at_the_highest_saddle": "Nearest to the guest are 2 S at 1.67 Å."}, "r2SCAN_as_relaxed_by_sites_in_the_supercell_eV": {"72": 0.19, "192": 0.18, "72, for the larger cell's form and saddle": 0.19}, "structures": {"about": "The cells are the host's measured ones. The atoms are those within 4.5 Å of the guest, in Å from it, as r²SCAN relaxed them. The saddle needn't lie beside the lowest form.", "space_group": "P6_3/mmc (194)", "conventional_cell_ang": [[3.169, 0.0, 0.0], [-1.585, 2.744, 0.0], [0.0, 0.0, 12.324]], "supercell_ang": [[12.676, 0.0, 0.0], [-6.338, 10.978, 0.0], [0.0, 0.0, 24.648]], "lowest_form": ["H 0.00 0.00 0.00", "S 0.00 0.00 -1.36", "S 0.00 -1.83 1.81", "S -1.59 0.92 1.81", "S 1.59 0.92 1.81", "Mo 0.00 0.00 3.36", "Mo 0.00 -1.88 -2.81", "Mo -1.63 0.94 -2.81", "Mo 1.63 0.94 -2.81", "S -1.60 -2.76 -1.26", "S 1.60 -2.76 -1.26", "S -3.19 0.00 -1.26", "S 3.19 0.00 -1.26", "S 1.59 2.76 -1.26", "S -1.59 2.77 -1.26", "S -3.17 -1.83 1.80", "S 3.17 -1.83 1.80", "S 0.00 3.66 1.80", "S 0.00 0.00 -4.33"], "highest_saddle": ["H 0.00 0.00 0.00", "S 0.00 0.81 -1.46", "S 0.00 -0.81 1.46", "S 1.60 1.88 1.52", "S -1.60 -1.88 -1.52", "S -1.60 1.88 1.52", "S 1.60 -1.88 -1.52", "Mo 0.00 0.98 3.06", "Mo 0.00 -0.98 -3.06", "S 3.20 0.88 -1.50", "S -3.20 -0.88 1.50", "S 3.20 -0.88 1.50", "S -3.20 0.88 -1.50", "Mo -1.60 1.79 -3.01", "Mo 1.60 -1.79 3.01", "Mo 1.60 1.79 -3.01", "Mo -1.60 -1.79 3.01", "S 1.59 3.64 -1.49", "S -1.59 -3.64 1.49", "S -1.59 3.64 -1.49", "S 1.59 -3.65 1.49"]}, "warnings_in_any_run_including_those_set_aside": {"cutoff_below_recommended": "The cutoff of 420 eV is below the recommended 500 eV.", "neb_end_point": "The last end point has a residual force of 0.0501 eV/Å, so the barrier from this end point is underestimated.", "lost_moment": "An atom or the cell lost its initial magnetic moment."}, "run_times": ["a first look at one charge, with several r²SCAN relaxations side by side, in our DFT code (73 atoms): 149 s on 16 vCPUs (AMD EPYC).", "a stretch of the search, which is many r²SCAN relaxations and elastic bands, in our DFT code, 2 runs (73 to 193 atoms): 2,175 to 2,699 s each on 16 vCPUs (AMD EPYC).", "r²SCAN single point, in our DFT code, 2 runs (73 atoms): 22 to 23 s each on 16 vCPUs (AMD EPYC).", "r²SCAN single point, at the higher cutoff and on the finer mesh, in our DFT code, 3 runs (193 atoms): 235 to 240 s each on 16 vCPUs (AMD EPYC).", "relaxations in r²SCAN and then in HSE06, in our DFT code, 2 runs (73 atoms): 72 to 79 s each on 16 vCPUs (AMD EPYC).", "elastic bands in r²SCAN and then in HSE06, with their ends' relaxations, in our DFT code (73 atoms): 376 s on 16 vCPUs (AMD EPYC).", "HSE06 single point, in our DFT code (73 atoms): 73 s on 16 vCPUs (AMD EPYC).", "r²SCAN single points that test a closed shell against spin-polarised states, in our DFT code (193 atoms): 563 s on 16 vCPUs (AMD EPYC).", "r²SCAN and HSE06 single points that test a closed shell against spin-polarised states, in our DFT code, 2 runs (73 atoms): 400 to 402 s each on 16 vCPUs (AMD EPYC)."]}